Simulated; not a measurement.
{"formula": "LiPrO2", "space_group": "P2_1/c", "property": "point defect", "of": {"defect": "interstitial Li"}, "method": {"name": "DD-RSH-CAM supercell at one k-point, with the atoms held where r²SCAN left them after a search in PBEsol, and corrected for its size", "program": "VASP 6.6.1, with our DFT code for the band gap and the permittivities, and pydefect 0.10.1 for the correction"}, "notes": ["Charges from +1 to −1 were calculated, in a supercell of 64 atoms whose images lie 9.5 Å apart. There, at one mean-value k-point, away from Γ, VASP relaxed seven defect structures with PBEsol, and then, with r²SCAN, the best at each charge that the defect held. A relaxation stops, often at its first step in the second functional, once it is predicted to gain under 4 meV more in the first or 8 meV in the second, and that gain is counted. One that runs out of steps may have up to 50 meV left. The size correction (after Kumagai and Oba) uses a static permittivity of 15.1 to 19.5 by axis.", "Only its likeliest places were calculated, so a lower one may have been missed. Only the nearest neighbours are listed, so longer bonds may be left out.", "In our tests on nine oxides of Zn, Cd or main-group metals, DD-RSH-CAM's gap was always wider than the measured one, by 0.7 eV on average. So this gap may be too wide, and levels may lie nearer one edge or both than is given.", "The remaining notes are on the crystal's structure and ground state.", "Pr is calculated as trivalent, with its 4f electrons held in the core, so their moment and levels are left out. Its PAW file is pslibrary's, regenerated with an added f projector that was set by agreement with VASP.", "Pr's filled 4f level can really lie above the anions' bands, and narrow the gap greatly.", "The gap in r²SCAN is usually too narrow, unless a real 4f level lies inside it."], "caution": "The crystal's structure or ground state is in some doubt; see the notes after the results.", "structure": {"cell": {"a": 5.813, "b": 6.146, "c": 5.827, "beta": 102.26}, "sites": [["Li", "4e", 0.1638, 0.1418, 0.1888], ["Pr", "4e", 0.2989, 0.57, 0.1984], ["O", "4e", 0.0733, 0.6305, 0.7961], ["O", "4e", 0.4084, 0.2386, 0.9838]], "relaxed_in": "r²SCAN", "starting_structure": "a calculated one from the Materials Project"}, "values": {"host_band_gap_eV": 6.23, "stable_charges": [1, 0], "further_charges_may_be_stable": true, "transition_levels": [{"charges": "+1/0", "above_valence_band_eV": 5.39, "below_conduction_band_eV": 0.85}]}, "ground_state": {"method": "r²SCAN", "program": "our DFT code", "energy_above_hull_meV_per_atom": 0, "magnetic_order_without_4f_moments": "none"}, "notes_on_the_results": {"notes": ["VASP then ran DD-RSH-CAM on three of the defect's structures and on the perfect cell, with the atoms held. Those are the states that were stable in r²SCAN or might become so, and the hybrid hasn't tested any other charge. The valence-band top is the perfect cell's highest level, moved by r²SCAN's step from its k-point to the true top, and the gap of 6.2 eV is DD-RSH-CAM's by our DFT code. The 4f electrons of Pr are held in the core, so any band edge, level or trapping that they would bring is left out. DD-RSH-CAM's share of exact exchange falls from 100% at short range to 24% at long range, which is the inverse of the crystal's electronic permittivity, and is half way between at 0.4 Å.", "As the Fermi level rises through the gap, the defect's charge goes from +1 to 0. (+1/0) lies 5.39 eV above the valence-band top and 0.85 eV below the conduction-band bottom. No negative state was found to be stable in the gap (but no starting structure put a second electron into the first one's distortion).", "Counting from the valence-band top, the study from r²SCAN's energies, in HSE06's gap of 5.0 eV, has (+1/0) at 4.45 eV. That puts (+1/0) 0.51 eV below HSE06's conduction-band bottom. That study's energy at a charge of 0 isn't plain r²SCAN's, whose self-interaction tends to spread a carrier. The trapped electron's energy is taken from its orbital, as calculated in the same structure without that carrier. Not all of that study's levels are settled.", "At a charge of +1, it has 4 O at 1.79 to 2.02 Å and 1 Li at 2.15 Å, and one Li atom has moved 0.9 Å away from it. At a charge of 0, with one unpaired electron and 68% of the atoms' spin on three Pr, it has 4 O at 1.80 to 1.95 Å and 1 Li at 2.13 Å, and one Li atom has moved 0.9 Å away from it.", "With self-interaction taken out, the study in r²SCAN traps an electron 0.51 eV from the conduction-band bottom, at a charge of 0. Methods can differ by half an eV or more on such a carrier, even on one structure.", "The remaining notes are on the crystal's structure and ground state.", "Learned potentials relaxed some other structures of this formula and put them higher, and DFT didn't calculate them, so one may still be lower."], "on_the_method": {"known_error": "This sort of defect wasn't checked systematically, but donors' levels deeper than 0.1 eV were 0.4 eV from measured ones on average, and anion vacancies' 0.2 eV."}}, "run_times": {"this_property": ["Our DFT code, r²SCAN DFPT permittivity and Born charges with their ground state (16 atoms, 48 k-points, 4×4×4 k-mesh for the field's response in a reduced basis, 128-point k-mesh for the sum of the electric susceptibility): 73 s on 16 vCPUs (AMD EPYC).", "Our DFT code, RPA@r²SCAN dielectric matrix at one q-point with its ground state (16 atoms, 4 k-points, 849 empty bands, 150 eV screening cutoff): 22 s on 16 vCPUs (AMD EPYC).", "Our DFT code, DD-RSH-CAM single point (16 atoms, 30 k-points): 36 s on 16 vCPUs (AMD EPYC).", "Our DFT code, DD-RSH-CAM's screened stand-in single point with band energies (16 atoms, 30 k-points, bands at 3 k-points): 73 s on 16 vCPUs (AMD EPYC).", "Our DFT code, r²SCAN single point (16 atoms, 48 k-points): 10 s on 4 vCPUs (AMD EPYC).", "Our DFT code, HSE06 single point with band energies (16 atoms, 30 k-points, bands at 3 k-points): 73 s on 16 vCPUs (AMD EPYC).", "Our DFT code, r²SCAN single point with band energies (16 atoms, 90 k-points, bands at 4 k-points): 12 s on 4 vCPUs (AMD EPYC).", "Our DFT code, r²SCAN DFPT Γ-point phonons, permittivity and Born charges with their ground state (16 atoms, 48 k-points, 4×4×4 k-mesh for the field's response in a reduced basis, 128-point k-mesh for the sum of the electric susceptibility): 4.5 min on 16 vCPUs (AMD EPYC).", "pydefect, finite-size charge corrections, 16 runs: 1 to 4 s each on 4 vCPUs (AMD EPYC), summing to 31 s.", "Its runs, timed or not, include those on the perfect crystal, and the semilocal search for the defect's structures."]}}